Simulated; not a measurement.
{"formula": "PdAu3In2", "space_group": "C2/m", "property": "Bader charges", "method": {"name": "r²SCAN, with Bader's analysis of the density", "program": "our DFT code", "known_error": "In our tests on over 100 crystals, our DFT code's and VASP's mean charges of an element differed by 0.01 e in the median, and by about 0.3 e at most, in perchlorates, where our DFT code's match a calculation with all the electrons."}, "notes": ["Sites are numbered by element in the order of the structure's list, and are given only where an element's atoms differ by 0.05 e or more.", "A Bader charge is not an oxidation state: in a salt it's usually smaller, and in an alloy it also counts how the atoms share the space.", "Our own script averages the atoms' charges, and gives any maximum of the density on a bond between two like atoms of a non-metal or metalloid to those atoms.", "Electrons between the atoms, as in an electride, count as an atom's unless the density has a maximum there.", "The values leave out spin–orbit coupling."], "values": {"mean_charges_e": {"Pd": -0.62, "Au": -0.25, "In": 0.69}, "charges_of_unlike_sites_e": {"Au1": -0.22, "Au2": -0.2, "Au3": -0.33, "In1": 0.65, "In2": 0.73}, "mean_basin_volumes_Å3": {"Pd": 19.5, "Au": 19.8, "In": 17.1}}, "structure": {"cell": {"a": 13.43, "b": 3.632, "c": 10.074, "beta": 112.97}, "sites": [["Pd", "4i", 0.1161, 0, 0.0597], ["Au", "4i", 0.069, 0, 0.4013], ["Au", "4i", 0.281, 0, 0.6344], ["Au", "4i", 0.39, 0, 0.3615], ["In", "4i", 0.2146, 0, 0.8642], ["In", "4i", 0.4991, 0, 0.1594]], "relaxed_in": "r²SCAN", "starting_structure": "a calculated one from the Alexandria database"}, "ground_state": {"method": "r²SCAN", "program": "our DFT code", "energy_above_hull_meV_per_atom": 76, "magnetic_order": "none"}, "run_times": {"this_property": ["Our DFT code, r²SCAN single point with Bader charges (12 atoms, 400 k-points): 18 s on 16 vCPUs (AMD EPYC)."]}}